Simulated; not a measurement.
{"formula": "TaAlB4", "space_group": "P6/mmm", "property": "plasma frequency and Fermi velocity", "method": {"name": "r²SCAN", "program": "The DFT code and BoltzTraP2 26.3.1", "known_error": "In our tests on 28 metals, its plasma frequencies missed the measured ones by 13% in the median and were mostly too high, most of all in the magnets Fe and FeSn, at 1.7 and 2.6 times the measured."}, "notes": ["BoltzTraP2 interpolated the bands from 768 irreducible k-points. The sums over the Fermi surface are at 300 K, without spin–orbit coupling. The plasma frequency is Drude's, unscreened. All electrons are taken to have one mean free path λ, which isn't calculated. Correlations that make electrons heavier are left out."], "values": {"plasma_frequency_eV": 4.91, "rms_fermi_velocity_1e5_m_per_s": 8.51, "resistivity_times_mean_free_path_1e-16_ohm_m2": 18.0, "lowest_plasma_frequency_eV": 4.29, "highest_plasma_frequency_eV": 5.2, "resistivity_times_mean_free_path_along_best_axis_1e-16_ohm_m2": 16.3, "resistivity_times_mean_free_path_along_worst_axis_1e-16_ohm_m2": 22.6}, "structure": {"cell": {"a": 2.991, "c": 6.818}, "sites": [["Ta", "1a", 0, 0, 0], ["Al", "1b", 0, 0, 0.5], ["B", "4h", "1/3", "2/3", 0.2606]], "relaxed_in": "r²SCAN", "starting_structure": "a calculated one, made by putting other elements into a structure from the Materials Project or the Crystallography Open Database and relaxing it with the learned potential PET-OMat"}, "ground_state": {"method": "r²SCAN", "program": "dft", "energy_above_hull_meV_per_atom": 46, "magnetic_order": "none"}, "notes_on_the_results": {"notes": ["The plasma frequency is 5.20 eV in the ab plane and 4.29 along c, with a root mean square of 4.91. On their own k-mesh, these sums have 0.11 states per eV and atom at the Fermi level.", "The resistivity times λ is 16.3 × 10⁻¹⁶ Ω m² in the ab plane and 22.6 along c, with a harmonic mean of 18.0."]}, "run_times": {"this_property": ["r²SCAN single point with band energies, 4 runs (6 atoms, 1,014 k-points): from 6 s (bands at 120 k-points) to 9 s (bands at 320 k-points) on 4 vCPUs (AMD EPYC), summing to 30 s.", "r²SCAN single point with band energies (6 atoms, 1,014 k-points, bands at 768 k-points): 3 s on 16 vCPUs (AMD EPYC).", "BoltzTraP2, band interpolation and Boltzmann transport, 3 runs (6 atoms, 2 bands): from 7 s (120 irreducible k-points) to 9 s (768 irreducible k-points) on 4 vCPUs (Intel Xeon), summing to 23 s.", "Together these used 4.3 vCPU-minutes."]}}